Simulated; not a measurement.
{"formula": "BaMgF4", "space_group": "Cmc2_1", "property": "relaxed structure and ground state", "method": {"name": "PBE+D3", "program": "dft", "in_general": "The crystal is relaxed with density functional theory in a plane-wave PAW code, using PBE+D3, with spin. That is PBE, a GGA functional, with the D3(BJ) correction for dispersion forces. DFT starts from a learned potential's guess (PET-MAD or PET-OMat) where that lies near the starting structure, and from the starting structure too where the guess goes far. A few collinear magnetic orders are tried wherever a moment survives, and the relaxation keeps the starting symmetry unless such an order lowers it. All this is at 0 K, for perfectly ordered crystals, without zero-point energy, spin–orbit coupling or a Hubbard U."}, "values": {"volume_Å3_per_atom": 14.83, "density_g_per_cm3": 4.44, "formation_energy_eV_per_atom": -3.759, "band_gap_eV": 7.02, "least_direct_gap_eV": 7.09, "magnetic_order": "none"}, "structure": {"cell": {"a": 4.129, "b": 14.689, "c": 5.866}, "sites": [["Ba", "4a", 0, 0.15, 0], ["Mg", "4a", 0, 0.4155, 0.041], ["F", "4a", 0, 0.0789, 0.5533], ["F", "4a", 0, 0.3032, 0.2331], ["F", "4a", 0, 0.3365, 0.7719], ["F", "4a", 0, 0.4727, 0.3576]], "relaxed_in": "PBE+D3", "starting_structure": "a measured one from the Crystallography Open Database", "before_relaxation": {"space_group": "Cmc2_1", "cell": {"a": 4.127, "b": 14.515, "c": 5.82}, "sites": [["Ba", "4a", 0, 0.1483, 0], ["Mg", "4a", 0, 0.4145, 0.0342], ["F", "4a", 0, 0.0789, 0.5434], ["F", "4a", 0, 0.3045, 0.2297], ["F", "4a", 0, 0.3347, 0.7692], ["F", "4a", 0, 0.4755, 0.345]]}}, "measured": ["Measured at 250 K: a = 4.127 Å, b = 14.515 Å and c = 5.820 Å (Posse et al., Acta Crystallographica B, 2009; COD 2104451). The relaxed volume is 2.0% larger. In the measured cell, the relaxed fractional coordinates put every atom within 0.06 Å of its measured place."], "notes_on_the_results": {"notes": ["Relaxed BaMgF₄: space group Cmc2_1, 12 atoms in the primitive cell, 14.83 Å³ per atom, 4.44 g/cm³", "Neighbours: Ba has 11 F at 2.62 to 3.41 Å [2 more F at 3.93 Å]. Mg has 6 F at 1.96 to 2.07 Å [MgF₆ octahedron, angles 80 to 99°]. F1 has 2 Mg at 2.07 Å (174° apart) and 3 Ba (1 at 2.82, 1 at 3.38 and 1 at 3.41 Å). F2 has 1 Mg at 2.00 Å and 3 Ba (1 at 2.63 and 2 at 2.68 Å). F3 has 1 Mg at 1.96 Å and 3 Ba (2 at 2.62 and 1 at 3.05 Å). F4 has 2 Mg at 1.96 and 2.04 Å (148° apart) and 2 Ba at 2.87 Å. The shortest Ba–Mg distance is 3.53 Å and Mg–Mg 3.84 Å.", "Formation energy: −3.759 eV per atom, from bcc Ba (space group Im-3m), hcp Mg (space group P6_3/mmc) and F₂ molecules.", "Magnetism: no moments survive from a start with parallel spins.", "Band gap (PBE+D3): 7.02 eV, indirect, from a point near k = (0.47, 0.04, 0) to Γ. The least direct gap is 7.09 eV, at Γ. Here k is in the reciprocal axes of the conventional cell."]}, "run_times": {"this_calculation": ["PBE+D3 single point, 2 runs (12 atoms): 8 s (48 k-points, spin-polarised) and 8 s (216 k-points) on 4 vCPUs (AMD EPYC).", "PBE+D3 relaxation (12 atoms, 48 k-points, 9 steps): 24 s on 4 vCPUs (AMD EPYC).", "PBE+D3 single point with band energies, 3 runs (12 atoms, 48 k-points): from 4 s (bands at 11 k-points) to 12 s (bands at 83 k-points) on 4 vCPUs (AMD EPYC), summing to 21 s.", "s-dftd3, D3 dispersion energies at several volumes (12 atoms): 1 s on 4 vCPUs (AMD EPYC).", "Together these used 4.1 vCPU-minutes."]}}